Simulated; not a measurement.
{"what": "Modifying a surface, as before an etch: added HCl, on a rearranged form of amorphous InGaZnO₄ with OH", "coverage": "4 HCl molecules in the cell, which is 3.4 per nm²", "series": "The coverage changes, through 1, 2, 4, 6 and 8 in the cell.", "method": "Plane-wave PAW DFT in our DFT code, with a smooth cutoff centred on 570 eV, a Γ-centred 2×2 mesh, a dipole correction, and Gaussian smearing of 0.02 eV, extrapolated to zero. Slabs and gases were relaxed in r²SCAN+rVV10. RPBE, rev-vdW-DF2 and HSE06 are single points on the r²SCAN+rVV10 structures and lattice, and of those only rev-vdW-DF2 has dispersion. The cell keeps the untreated lattice, so a modified layer can be strained. Energies have no zero-point, thermal or spin–orbit terms, and none is a barrier. Each slab's energy had a search for lower electronic states, spin-polarised ones included (a lighter one in HSE06). Each gas is the lowest of a few shapes, in each functional's own lowest spin, which needn't be the measured ground state.", "starting_surface": "Ga₁₂In₁₂Zn₁₂H₁₄O₅₅, over 116.4 Å². The slab was cut from a glass that the learned potential PET-MAD-S 1.6 quenched from the melt, and that r²SCAN+rVV10 relaxed to zero stress. Its lower part is held, and carries three split water molecules. That potential placed the water, and annealed the slab, and r²SCAN+rVV10 then chose among several forms. This is one patch of 1.2 nm² of one glass, whose sites differ from each other and from other patches'. All that, and any count in its name, describes the surface as it was first made. A further search with nothing added, on learned potentials and then in DFT, found a rearranged form, which is the start here. Its energy against the first, in eV a cell, is -0.44 in r²SCAN+rVV10, -0.20 in RPBE and -0.43 in rev-vdW-DF2. Back bonds broken: 3 Ga–O, 2 In–O and 1 Zn–O. New ones: 2 In–O, 1 Ga–O and 1 Zn–O. A real surface needn't have this form.", "search": "Basin hopping with short anneals, on the learned potentials PET-MAD-XS and PET-MAD-S (1.6), which have no spin, tried 5,724 structures, with the added atoms on the surface, in its bonds and beneath it. From the lowest, 200 more were tried on another learned potential. The lowest from a search that began on the surface as it was first made was a start and a candidate too. The lowest structures at a neighbouring coverage (after a further search) and with other added elements were also tried here, first on a learned potential. The surface's own atoms could move, but none was added or lost. A structure didn't count if a molecule had come off (but for a hydride that hydrogen bonds hold), if two like added atoms had bonded, if one lay among the held atoms, or if it stood over 6 Å above the starting top. DFT calculated 25 of them and relaxed 17, with PET-MAD-S choosing the optimiser's steps. The lowest in this cell needn't be the real surface's form, nor one that it can reach.", "known_errors": "This surface's values haven't been checked against measurements. On elemental metals, r²SCAN+rVV10 overbound 14 measured adatoms by a mean 12% of their bonds (0.41 eV), and RPBE erred by 5%. Against nine measured enthalpies of reactions among main-group gases, the bare electronic energies were off by a mean 2% (0.16 eV) in r²SCAN+rVV10, 8% in RPBE, 5% in rev-vdW-DF2 and 2% in HSE06. Against four of tungsten's fluorides, which also lack spin–orbit coupling, r²SCAN+rVV10 overbound by a mean 7% (0.9 eV). Removal energies haven't been checked against measurements, and aren't etch rates. They can jump by several eV between coverages, with how well the hole heals. Of about 1,600 whose remaining atoms another calculation also reached, a fifth were over 10% lower with the rest in its lowest known form. RPBE's removal energies can be far below the others'. In one test each on Si, TiN and HfO₂, relaxing the slabs in RPBE at its own volume raised them by 1, 5 and 19% (up to 0.65 eV), which closed under a fifth of that difference. A second search, twice as hard and from another seed, ended over 0.05 eV a cell above or below the first in 3 of 78 plain overlayers, and in 33 of 76 rebuilt layers. Those 33 differed by a median 3% of the mean reaction energy (0.04 eV), and four by over 10%. On the same structures and one k-point, VASP differed from our DFT code by a mean 0.7% in both 173 reaction energies (0.01 eV) and 100 removal energies (0.03 eV). Lower structures can still have been missed. A rebuilt layer's shift of levels depends on the structure that its search ended in, which all the methods share. In 76 such layers a second search moved it by a mean 22% (0.24 eV) in r²SCAN+rVV10, and by up to 2 eV, with a change of sign. It moved 78 plain overlayers' shifts by a mean 4%, and seven of those by 0.05 to 0.5 eV.", "lowest_structure_in_r²SCAN+rVV10": "Back bonds broken in the cell: 4. Added atoms that lie beneath a neighbour, other than H on N, O or a halogen: 0. Atoms other than H, N, O, S and halogens that lie over 1.2 Å from the starting places that they best match: 1 Zn (up to 1.4 Å). Still whole: 0 of the 4 HCl. New bonds among the surface's own atoms: 2 Ga–O. New bonds to the starting surface's terminal groups aren't counted, though those can take part.", "reaction_energies_eV (negative is downhill)": [{"reaction": "HCl(g) → HCl(surface, split or whole)", "mean_from_the_starting_surface": {"r²SCAN+rVV10": -1.71, "RPBE": -0.92, "rev-vdW-DF2": -1.51, "HSE06": -1.38}, "methods_on_its_sign": "they agree", "mean_from_2_to_4_in_the_cell": {"r²SCAN+rVV10": -1.58, "RPBE": -0.61, "rev-vdW-DF2": -1.31, "HSE06": -1.13}}], "taking_off_an_atom": {"about": "The energy to take one atom of the surface into the gas, alone or with ligands from within 5 Å. PET-MAD-S ranked up to 12 unlike atoms that have enough within that reach, mostly with only their own and the nearest others, and DFT relaxed what the easiest of those left behind. That had no further search, so each value is an upper bound on its reaction's energy in this cell. A lone atom was taken from a modified site. Bonds and moves are net changes, since a like atom can drop into the hole. Only these products were tried.", "from_this_surface": [{"leaves_as": "GaCl₃(g)", "its_unpaired_electrons_in_r²SCAN+rVV10": 0, "energy_eV": {"r²SCAN+rVV10": 3.8, "RPBE": 1.39, "rev-vdW-DF2": 3.11, "HSE06": 2.66}, "methods_on_the_sign": "they agree", "bonds_cut": {"Zn–Cl": 2, "Ga–O": 4, "Ga–Cl": 1}, "net_bonds_gained_by_the_rest": {"Zn–O": 2, "Ga–O": -1}, "its_ligands": "It had 1 of its 3 ligands, and took 2 from other atoms.", "atoms_tried": 2, "largest_move_of_the_rest_Å": 3.21}, {"leaves_as": "ZnCl₂(g)", "its_unpaired_electrons_in_r²SCAN+rVV10": 0, "energy_eV": {"r²SCAN+rVV10": 2.54, "RPBE": 0.92, "rev-vdW-DF2": 2.09, "HSE06": 1.68}, "methods_on_the_sign": "they agree", "bonds_cut": {"Zn–O": 2, "Ga–Cl": 2}, "net_bonds_gained_by_the_rest": {"Ga–O": 1, "Zn–O": -1}, "its_ligands": "It had 1 of its 2 ligands, and took 1 from other atoms.", "atoms_tried": 4, "largest_move_of_the_rest_Å": 2.74}, {"leaves_as": "H₂O(g)", "its_unpaired_electrons_in_r²SCAN+rVV10": 0, "energy_eV": {"r²SCAN+rVV10": 0.96, "RPBE": 0.68, "rev-vdW-DF2": 0.88, "HSE06": 0.87}, "methods_on_the_sign": "they agree", "bonds_cut": {"Zn–O": 2, "O–H": 1}, "net_bonds_gained_by_the_rest": {"Zn–Cl": 1, "Zn–O": 1}, "its_ligands": "It had 1 of its 2 ligands, and took 1 from other atoms.", "atoms_tried": 12, "largest_move_of_the_rest_Å": 2.14}]}, "the_modified_layer": {"about": "All in r²SCAN+rVV10, as means over each group. For the surface's own atoms, two numbers are the values before and after the modification. Bonds are judged by distance. A back bond joins two of the starting surface's atoms, other than H and terminal groups, and counts as broken once it's 25% longer or another atom has gone into it. ICOHP (more negative for a stronger covalent bond, and not a bond energy) and the bond order ICOBI come from our DFT code's own, still provisional projection, and compare only between bonds of the same elements. Bader's charges are left out where their basins are in doubt. Löwdin's depend on the projection, and show only trends.", "added_atoms": [{"atoms": "2 Cl, bonded to 1 Zn", "height_over_those_Å": 1.1, "Bader_charge_e": -0.69, "Löwdin_charge_e": -0.58, "Cl–Zn": {"length_Å": 2.282, "range_Å": [2.18, 2.38], "ICOHP_eV": -1.86, "ICOBI": 0.28}}, {"atoms": "1 Cl, bonded to 1 In", "height_over_those_Å": 2.25, "Bader_charge_e": -0.66, "Löwdin_charge_e": -0.4, "Cl–In": {"length_Å": 2.433, "ICOHP_eV": -5.04, "ICOBI": 0.68}}, {"atoms": "1 Cl, bonded to 2 Ga", "height_over_those_Å": 1.88, "Bader_charge_e": -0.67, "Löwdin_charge_e": -0.3, "Cl–Ga": {"length_Å": 2.487, "range_Å": [2.43, 2.54], "ICOHP_eV": -3.45, "ICOBI": 0.43}}, {"atoms": "4 H, bonded to 1 O", "height_over_those_Å": 0.15, "Bader_charge_e": 0.62, "Löwdin_charge_e": 0.38, "H–O": {"length_Å": 0.998, "range_Å": [0.97, 1.05], "ICOHP_eV": -8.88, "ICOBI": 0.7}}], "lowest_and_highest_added_atom_over_the_starting_top_Å": [-4.93, 0.69], "mean_distance_to_the_nearest_like_added_atom_Å": {"H": 4.33, "Cl": 4.34}, "the_surface's_atoms": [{"atoms": "2 Ga, bonded to 1 Cl of the added atoms", "rise_Å": -0.06, "Bader_charge_e": [1.92, 1.94], "change_of_Löwdin_charge_e": -0.06, "back_bonds_an_atom": {"before": 3.5, "kept": 3.5}, "kept_back_bonds": {"to": "O", "length_Å": [1.864, 1.908], "ICOHP_eV": [-5.99, -5.24], "ICOBI": [0.643, 0.549]}}, {"atoms": "1 In, bonded to 1 Cl of the added atoms", "rise_Å": 0.57, "Bader_charge_e": [1.98, 1.94], "change_of_Löwdin_charge_e": -0.11, "back_bonds_an_atom": {"before": 6.0, "kept": 5.0, "broken": 1.0}, "kept_back_bonds": {"to": "O", "length_Å": [2.182, 2.215], "ICOHP_eV": [-3.54, -3.23], "ICOBI": [0.421, 0.383]}}, {"atoms": "4 O, bonded to 1 H of the added atoms", "rise_Å": -0.13, "Bader_charge_e": [-1.29, -1.29], "change_of_Löwdin_charge_e": 0.13, "back_bonds_an_atom": {"before": 2.8, "kept": 2.2, "broken": 0.5}, "kept_back_bonds": {"to": "Ga, Zn", "length_Å": [1.854, 1.984], "ICOHP_eV": [-5.64, -4.09], "ICOBI": [0.613, 0.43]}}, {"atoms": "2 Zn, bonded to 1 Cl of the added atoms", "rise_Å": 0.89, "Bader_charge_e": [1.33, 1.31], "change_of_Löwdin_charge_e": -0.03, "back_bonds_an_atom": {"before": 4.0, "kept": 2.5, "broken": 1.5}, "kept_back_bonds": {"to": "O", "length_Å": [1.946, 1.988], "ICOHP_eV": [-2.01, -1.79], "ICOBI": [0.261, 0.233]}}], "broken_back_bonds_in_the_cell": 4}, "levels_eV": {"about": "The edges are the highest filled and lowest empty levels on the mesh, from the vacuum over the top face. The whole slab's are often states of its untreated back, so the upper half's take only levels with a third or more of their weight above about the starting slab's middle, and can jump by 1 eV or more as a level crosses that share. They are a thin slab's, which may be surface states, and aren't the bulk's ionisation energy or electron affinity.", "edges": {"r²SCAN+rVV10": {"before": {"whole_slab": [-6.23, -4.21], "upper_half": [-6.33, -4.21]}, "after": {"whole_slab": [-7.6, -5.37], "upper_half": [-7.6, -5.37]}}, "HSE06": {"before": {"whole_slab": [-6.98, -3.91], "upper_half": [-7.24, -3.91]}, "after": {"whole_slab": [-8.34, -5.1], "upper_half": [-8.34, -3.85]}}}, "rise_of_the_vacuum_level_over_the_held_atoms'_potential": {"r²SCAN+rVV10": 1.26, "RPBE": 1.25, "rev-vdW-DF2": 1.2, "HSE06": 1.29}}, "other_structures": {"others_that_r²SCAN+rVV10_relaxed_to_within_0.01_to_0.2_eV_a_cell": 7, "some_with_other_sites_or_bonds (which needn't be the next lowest)": [{"r²SCAN+rVV10_energy_above_this_one_eV_a_cell": 0.09, "added_atoms": "4 H bonded to 1 O; 1 Cl bonded to 1 Ga; 1 Cl bonded to 1 In and 1 Zn; 1 Cl bonded to 1 Zn; 1 Cl bonded to 2 Zn. Broken bonds of the surface's own: 10. New ones: 5."}, {"r²SCAN+rVV10_energy_above_this_one_eV_a_cell": 0.17, "added_atoms": "4 H bonded to 1 O; 1 Cl bonded to 1 Ga and 1 Zn; 1 Cl bonded to 1 In and 1 Zn; 1 Cl bonded to 1 Zn; 1 Cl bonded to 2 Zn. Broken bonds of the surface's own: 10. New ones: 4."}, {"r²SCAN+rVV10_energy_above_this_one_eV_a_cell": 0.17, "added_atoms": "4 H bonded to 1 O; 1 Cl bonded to 1 Ga; 1 Cl bonded to 1 Ga and 1 Zn; 1 Cl bonded to 1 In; 1 Cl bonded to 1 Zn. Broken bonds of the surface's own: 4. New ones: 3."}]}, "structure": {"about": "Relaxed in r²SCAN+rVV10, in Cartesian Å, and without its 33 deepest atoms.", "cell": [[10.829, 0.0, 0.0], [0.318, 10.751, 0.0], [0.0, 0.0, 32.0]], "added": ["Cl 1.74 7.75 14.64", "Cl 1.08 1.75 14.58", "Cl 7.70 8.43 13.65", "H 6.49 5.42 12.82", "Cl 4.72 6.30 11.79", "H 10.49 8.37 11.13", "H 3.67 1.12 10.88", "H 5.95 9.73 9.02"], "others": ["H 10.60 0.02 14.04", "H 0.59 4.84 13.89", "Zn 10.75 8.37 13.61", "O 10.31 10.21 13.52", "H 9.33 2.90 13.18", "O 0.45 4.40 13.05", "H 5.17 9.12 13.00", "O 7.44 5.21 12.75", "H 3.20 0.48 12.72", "H 2.52 8.37 12.57", "H 3.54 4.43 12.51", "O 8.79 2.53 12.47", "O 10.18 6.96 12.46", "In 1.47 2.59 12.33", "O 3.49 3.50 12.23", "O 5.21 9.50 12.11", "Ga 8.41 6.70 12.10", "Zn 9.27 0.53 12.08", "O 2.72 0.81 11.95", "O 2.42 8.57 11.62", "Ga 10.92 5.38 11.48", "Ga 7.96 3.84 11.45", "Ga 6.92 9.40 11.43", "O 0.16 1.17 11.28", "Zn 1.65 10.29 11.10", "O 7.62 0.14 11.06", "H 1.67 7.31 11.02", "O 6.39 3.03 10.91", "O 9.12 5.23 10.85", "O 7.75 7.83 10.84", "O 10.58 9.27 10.76", "Ga 4.58 3.32 10.73", "Zn 4.12 8.29 10.63", "O 1.24 6.52 10.57", "O 0.93 3.86 10.55", "O 4.10 1.60 10.05", "O 5.89 9.01 9.70", "In 10.65 2.22 9.53", "In 7.12 1.50 9.53", "O 8.72 3.07 9.48", "O 4.12 4.33 9.31", "O 2.48 10.36 9.29", "In 2.39 5.47 9.22", "O 7.07 5.67 9.13", "Ga 7.13 7.53 9.09", "Ga 10.22 9.32 8.98", "O 3.37 7.44 8.95", "Ga 8.70 4.90 8.71", "Ga 2.82 1.19 8.70", "O 9.83 0.35 8.52", "O 8.79 8.26 8.29", "O 1.45 2.33 8.25", "Zn 5.70 4.59 8.22", "O 10.37 5.40 8.19", "O 6.55 0.10 8.07", "Zn 2.42 8.98 7.97", "O 6.47 2.80 7.96", "O 0.57 8.51 7.82", "O 6.29 7.77 7.38", "Zn 4.38 7.15 7.38", "O 2.18 5.18 7.18", "O 3.68 0.93 7.12", "In 0.57 3.85 6.89", "In 10.23 7.10 6.84", "In 7.68 9.35 6.78", "Zn 8.08 2.97 6.75", "O 9.91 2.41 6.73", "Ga 10.22 0.60 6.68", "O 8.09 4.94 6.62", "In 5.63 1.43 6.60", "O 4.99 5.46 6.58", "O 3.44 8.63 6.24"]}, "run_times": ["r²SCAN+rVV10 relaxation of the starting surface in our DFT code, with other functionals' single points, 2 runs (105 atoms): 732 to 1,729 s each on 16 vCPUs (AMD EPYC, Intel Xeon).", "r²SCAN+rVV10 relaxations of a gas in our DFT code, with other functionals' single points, 4 runs (2 to 4 atoms): 89 to 800 s each on 8 vCPUs (AMD EPYC).", "relaxations with the treatment undone, on the learned potential PET-MAD-S (1.6): 68 s on 16 vCPUs (Intel Xeon 6975P-C).", "HSE06 single points in our DFT code, from r²SCAN+rVV10's states, 2 runs (105 to 110 atoms): 1,409 to 2,865 s each on 32 vCPUs (AMD EPYC, AMD EPYC 9755).", "basin hopping on the learned potentials PET-MAD-XS and PET-MAD-S (1.6), 3 runs (113 atoms): 1,506 to 2,752 s each on 16 vCPUs (AMD EPYC, Intel Xeon).", "random changes to structures, with no calculation: 9 s on 4 vCPUs (AMD EPYC).", "relaxations with a learned potential, and not DFT, 3 runs (113 atoms): 1 to 43 s each on one shared H100.", "r²SCAN+rVV10 relaxations of a coverage's candidates in our DFT code, with other functionals' single points, 2 runs (113 atoms): 1,655 to 6,433 s each on 16 vCPUs (Intel Xeon, Intel Xeon 6975P-C).", "r²SCAN+rVV10 relaxations of the surfaces that products leave behind, in our DFT code, with other functionals' single points (109 atoms): 1,831 s on 16 vCPUs (AMD EPYC)."]}